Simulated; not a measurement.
{"formula": "TiMnB3", "space_group": "Cmcm", "property": "orbital make-up of the electronic states", "method": {"name": "r²SCAN, with Löwdin's projections of the states", "program": "our DFT code", "known_error": "In our tests on 61 crystals, our DFT code and VASP agreed within 0.05 eV on a centre and 1 point on a share nine times in ten, but another choice of orbitals often changes a share by 10 to 60% of itself, and typically moves a centre by 0.1 eV, or by 0.3 for an early metal's d and 0.7 for a metal's p."}, "notes": ["Our DFT code projects the states on free atoms' orbitals, made orthogonal by Löwdin's method, and our own script averages over energy, so counts and shares are approximate.", "A shell's centre is the mean energy of the middle 80% of its filled states, over all its element's atoms, and its marks are the means around their 10% and 90% points. Its count includes its share of the bonds, so a formally empty shell has one too.", "Energies are from the Fermi level, and states are counted down to −12 eV, or −17 for Ti 3d and B 2p. A shell may have gaps between its marks, so its centre is a mean and needn't be a level. Weight in a distant band can pull a mark far out, and the centre too.", "Densities of states are of both spins, and are converged to about 5%, except beside narrow peaks and in dips. Those at the Fermi level are averaged over about 0.1 eV, so beside a steep edge they take in its tail.", "The rest of the states lies in shells that aren't named, such as most elements' outer s, or in no orbital, as between the atoms. Most metals' empty p shells aren't projected on, so their neighbours' counts and shares take in part of that weight.", "The remaining notes are on the crystal's structure and ground state.", "r²SCAN can give a metal moments that are too large, or that the real one lacks, and can choose the wrong order."], "structure": {"cell": {"a": 3.144, "b": 18.06, "c": 2.998}, "sites": [["Ti", "4c", 0, 0.073, 0.25], ["Mn", "4c", 0, 0.7944, 0.25], ["B", "4c", 0, 0.3782, 0.25], ["B", "4c", 0, 0.4755, 0.25], ["B", "4c", 0, 0.6739, 0.25]], "relaxed_in": "r²SCAN", "starting_structure": "a calculated one, made by putting other elements into a structure from the Materials Project or the Crystallography Open Database and relaxing it with the learned potential PET-OMat"}, "values": {"filled_shells": {"Ti 3d": {"electrons_per_atom": 2.9, "centre_eV": -3.2, "lower_mark_eV": -8.3, "upper_mark_eV": -0.7}, "Mn 3d": {"electrons_per_atom": 5.7, "centre_eV": -2.53, "lower_mark_eV": -5.2, "upper_mark_eV": -0.8}, "B 2p": {"electrons_per_atom": 2.6, "centre_eV": -5.02, "lower_mark_eV": -9.7, "upper_mark_eV": -2.2}}, "states_at_the_fermi_level_per_eV_per_atom": 0.22, "mean_states_per_eV_per_atom_in_ranges_from_the_fermi_level": {"−1.5 to 0 eV": 0.4, "−0.3 to 0 eV": 0.22, "0 to 0.3 eV": 0.2, "0 to 1.5 eV": 0.3}, "shares_at_the_fermi_level_percent": {"Mn 3d": 49, "Ti 3d": 32, "B 2p": 16, "the rest": 3}, "states_at_the_fermi_level_per_eV_per_atom_of_its_element": {"Ti 3d": 0.35, "Mn 3d": 0.53, "B 2p": 0.057}}, "ground_state": {"method": "r²SCAN", "program": "our DFT code", "energy_above_hull_meV_per_atom": 26, "magnetic_order": "antiferromagnetic"}, "notes_on_the_results": {"notes": ["Within 1.5 eV of the Fermi level the density of states, per eV and atom and averaged over about 0.1 eV, is highest (0.62) at −0.90 eV. Within 1.5 eV of the Fermi level it is lowest (0.15) at +0.35 eV."]}, "run_times": {"this_property": ["Our DFT code, r²SCAN single point with density of states (20 atoms, 396 k-points, 1,848-point k-mesh for the density of states, spin-polarised): 2.1 min on 16 vCPUs (AMD EPYC)."]}}